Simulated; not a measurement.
{"formula": "KSc2F7", "space_group": "Cmmm", "property": "point defect", "of": {"defect": "Zn on Sc's site"}, "method": {"name": "HSE06 supercell at one k-point, with the atoms held where r²SCAN left them after a search in PBEsol, and corrected for its size", "program": "VASP 6.6.1, with our DFT code for the band gap and the permittivities, and pydefect 0.10.1 for the correction", "known_error": "Only two deep acceptors' levels were checked, which were 0.06 and 0.13 eV deeper than measured; it binds localised holes less deeply than our study in r²SCAN, by up to 2 eV in the widest gaps."}, "notes": ["Charges from +1 to −1 were calculated, in a supercell of 60 atoms whose images lie 10.2 Å apart. There, at one mean-value k-point, away from Γ, VASP relaxed ten defect structures with PBEsol, and then, with r²SCAN, the best at each charge that the defect held. A relaxation stops, often at its first step in the second functional, once it is predicted to gain under 4 meV more in the first or 8 meV in the second, and that gain is counted. One that runs out of steps may have up to 50 meV left. The size correction (after Kumagai and Oba) uses a static permittivity of 7.5 to 11.6 by axis.", "No charge more negative than −1 was calculated, so any level at which this Zn takes electrons into its own s shell is missing. Only the nearest neighbours are listed, so longer bonds may be left out.", "The remaining notes are on the crystal's structure and ground state.", "The gap of a halide in r²SCAN is typically 25 to 35% too narrow, by our tests."], "caution": "Some of these results are doubtful; see the notes after them.", "structure": {"cell": {"a": 6.525, "b": 10.59, "c": 4.043}, "sites": [["K", "2a", 0, 0, 0], ["Sc", "4j", 0, 0.3068, 0.5], ["F", "2c", 0.5, 0, 0.5], ["F", "4i", 0, 0.2968, 0], ["F", "8q", 0.1893, 0.1444, 0.5]], "relaxed_in": "r²SCAN", "starting_structure": "a calculated one from the Materials Project"}, "values": {"host_band_gap_eV": 8.34, "stable_charges": [0, -1], "further_charges_may_be_stable": true, "transition_levels": [{"charges": "0/-1", "above_valence_band_eV": 1.67, "below_conduction_band_eV": 6.67}]}, "ground_state": {"method": "r²SCAN", "program": "our DFT code", "energy_above_hull_meV_per_atom": 0, "magnetic_order": "none"}, "notes_on_the_results": {"notes": ["VASP then ran HSE06 on two of the defect's structures and on the perfect cell, with the atoms held. Those are the states that were stable in r²SCAN or might become so, and the hybrid hasn't tested any other charge. The valence-band top is the perfect cell's highest level, moved by r²SCAN's step from its k-point to the true top, and the gap of 8.3 eV is HSE06's by our DFT code.", "As the Fermi level rises through the gap, the defect's charge goes from 0 to −1. (0/−1) lies 1.67 eV above the valence-band top and 6.67 eV below the conduction-band bottom. No positive state was found to be stable in the gap (but no starting structure put a second hole into the first one's distortion).", "Counting from the valence-band top, the study from r²SCAN's energies, in the same gap, has (0/−1) at 2.99 eV. That study's energy at a charge of 0 isn't plain r²SCAN's, whose self-interaction tends to spread a carrier. The trapped hole's energy is taken from its orbital, as calculated in the same structure without that carrier.", "At a charge of −1, it has 7 F at 2.03 to 2.20 Å, where Sc had 7 F at 2.02 to 2.12 Å. At a charge of 0, with one unpaired electron and 96% of the atoms' spin on two F, it has 7 F at 1.98 to 2.34 Å, where Sc had 7 F at 2.02 to 2.12 Å, and lies 0.3 Å off the site.", "With self-interaction taken out, the study in r²SCAN traps a hole 2.99 eV from the valence-band top, at a charge of 0. Methods can differ by half an eV or more on such a carrier, even on one structure.", "HSE06 often makes so wide a gap too narrow, by a few tenths of an eV or, in the widest, by over 2 eV, so levels may lie further from one edge or both than is given, and one just inside the true gap may be missed."]}, "run_times": {"this_property": ["Our DFT code, r²SCAN single point (10 atoms, 72 k-points): 8 s on 4 vCPUs (Intel Xeon).", "Our DFT code, HSE06 single point with band energies (10 atoms, 45 k-points, bands at 3 k-points): 15 s on 16 vCPUs (Intel Xeon).", "Our DFT code, r²SCAN single point with band energies (10 atoms, 175 k-points, bands at 4 k-points): 14 s on 4 vCPUs (Intel Xeon).", "Our DFT code, r²SCAN DFPT Γ-point phonons, permittivity and Born charges with their ground state (10 atoms, 72 k-points, further k-points of its own for the field's response): 17 s on 16 vCPUs (AMD EPYC).", "pydefect, finite-size charge corrections, 21 runs: 1 to 3 s each on 4 vCPUs, summing to 49 s.", "Its runs, timed or not, include those on the perfect crystal, and the semilocal search for the defect's structures."]}}